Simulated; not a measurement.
{"title": "Later ligand exchange, on Si(100)-(2×1), with one OH and one H on each dimer, and every OH on the same side of the row: first Ta(NMe₂)₅ binds at O–H and loses NMe₂ as HNMe₂; and in this step the grafted group loses NMe₂ as HNMe₂ to another O–H", "sort": "later ligand exchange", "process": "Steps of this sort occur in a precursor's half-cycle of atomic layer deposition. These molecules and this surface are one of many combinations that were calculated for comparison, and need not be a working process.", "equation": "O–H* + O–Ta(NMe₂)₄* → (O)₂Ta(NMe₂)₃* + HNMe₂", "notation": "A star marks what is bound to the surface. The atoms before a grafted atom count the surface's hydrogens that its ligands have taken, and it may be bonded to more. NMe₂ is dimethylamido.", "surface": "Si(100)-(2×1), with one OH and one H on each dimer, and every OH on the same side of the row, carrying the product of O–H* + Ta(NMe₂)₅ → O–Ta(NMe₂)₄* + HNMe₂. Its Ta atom is bonded to one O of the face's own", "molecules": ["Ta(NMe₂)₅, pentakis(dimethylamido)tantalum (PDMAT)", "HNMe₂, dimethylamine"], "series": [{"series": "on several surfaces: first Ta(NMe₂)₅ binds at X–H and loses NMe₂ as HNMe₂; and in this step the grafted group loses NMe₂ as HNMe₂ to another X–H", "what_changes": "the surface", "here": "Si(100)-(2×1), with one OH and one H on each dimer, and every OH on the same side of the row"}, {"series": "on Si(100)-(2×1), with one OH and one H on each dimer, and every OH on the same side of the row: Ta(NMe₂)₅ loses one NMe₂ after another, the first as it arrives from the gas", "what_changes": "the number of ligands already lost", "here": 1}], "method": {"slab": "The slab was cut from the bulk crystal, with 7 atomic layers and an H-capped back. The lowest 2 layers and their H are held. The best arrangements from annealing with the learned potential PET-MAD-S were at most 0.01 eV lower in DFT. The cell has r²SCAN+rVV10's own lattice constants. For this record DFT relaxed all but the 32 held atoms of the slab's 120 (TaSi₅₆C₈H₄₇N₄O₄), in a periodic cell of 10.87 by 10.87 Å at 90° (1.18 nm²) that is 30 Å high. Any DFT that went into making the slab beforehand, as for its lattice constants, was done in our DFT code, another plane-wave PAW code.", "dft": "Plane-wave PAW DFT in VASP 6.6.1, with a cutoff of 500 eV, a 2×2 mesh of k-points shifted from Γ by 0.5 and 0.5 of a step, Gaussian smearing of 0.01 eV and a dipole correction. Each gas is one molecule in a box, at the same cutoff. The PAW datasets are VASP's C_GW_new, H_GW, N_GW_new, O_GW_new, Si and Ta_sv_GW, whose projectors are applied in real space on slabs. Structures were converged on r²SCAN+rVV10's own forces, to 0.03 eV/Å unless a doubt says otherwise, by our optimiser, in which a learned potential only chooses the next point. Each energy is then a single point from a fresh start, with its total moment held at a whole number. Where a closed shell on a slab had orbitals that polarise easily, or a narrow gap, a start with opposed moments was tried too, and a triplet if that won, if the gap was narrow or, in r²SCAN+rVV10, if one atom had filled and empty levels close together. A molecule with a small gap was tried at other total moments. Other methods began from r²SCAN+rVV10's moments, and on a slab kept an open shell's total. The lowest state is given, and that search can miss a lower one. The values in HSE06-D3(BJ), rev-vdW-DF2 and RPBE are such single points on r²SCAN+rVV10's structures, and not those methods' own minima or saddles. RPBE has no dispersion term, so can put a state that dispersion binds, as it does a large adsorbed molecule, far too high. Short launches in RPBE start each run, seed its spins, and print the charges of r²SCAN+rVV10's orbitals, which they then hold still. Their energies and forces, of which VASP can warn, aren't used.", "search": "Paths were searched with the potential PET-MAD (PET-MAD-S 1.6, learned from r²SCAN without spin), with D3(BJ) added. From 6 choices of reacting atoms it relaxed 224 poses with the bonds half made, tried to climb from 32 of them to saddles, and drove the bonds from 20 other starts, and found 40 paths, repeats included. A second learned potential made 171 further searches for saddles. 6 of the lowest paths were then tried in DFT. The record gives one that runs downhill from the gas if there is one, and otherwise the lowest, preferring those without side reactions. Each saddle has a negative curvature in DFT, and was followed down on both sides. A lower path, or another reaction altogether, may exist.", "clusters": "A value “on a cluster” is the slab's in HSE06-D3(BJ), plus the named method's less HSE06-D3(BJ)'s on C2H17N4O2SiTa, which is cut from each structure around the reacting atoms, with H on its 10 cut bonds. A gas is its own cluster. Those runs are PySCF's, all-electron and scalar-relativistic (X2C), with density fitting and no counterpoise correction. The functionals are in x2c-TZVPPall with added diffuse functions, and the VV10 and rVV10 terms are evaluated on densities that were converged without them. Whatever the cluster leaves out, such as most of a molecule's binding by dispersion, stays the hybrid's. As a test of the cut, the change from r²SCAN+rVV10 to HSE06-D3(BJ) in the barrier differs by 0.04 eV between cluster and slab, or 9% of that value. In six other cases, ωB97M-V's values on a cluster lay a mean 0.07 eV (6%) from its values on the whole slab in our DFT code, mostly binding more, and 0.19 eV (25%) for one adsorption.", "zero_point_terms": "They are harmonic, from the vibrations of 17 atoms at and around the reacting bonds, with all the others held. Each is for r²SCAN+rVV10's own states, and needn't suit a method whose value is between others. DFT's are from central differences of 0.03 Å, which soften the turning of an X–H, so that a free H₂'s or HF's reads up to about 200i cm⁻¹. "}, "known_errors": ["This sort of step missed our check against measurements. Against 4 measured apparent activation energies, of silanes with silica's OH and of water with Al–CH₃, with zero-point terms added, r²SCAN+rVV10 was off by 0.27 eV on average (31% of their mean size), and too low in 2. On the same structures the error was 0.26 eV (30%) in HSE06-D3(BJ), 0.28 eV (33%) in rev-vdW-DF2, 0.48 eV (56%) in RPBE. Of 5 differences over 0.3 eV between those cases, r²SCAN+rVV10 had the right sign in 3, and was off by 0.45 eV (55%) on average. One reference was measured in supercritical CO₂, and one is our slope through two measured rates. No barrier of a metal precursor, or on a nitride, was checked. As a rough test of energies, one molecule's ligand exchanges in r²SCAN+rVV10 released this share of a whole cycle's measured heat, which includes the film's condensation: 72% for Al₂O₃. These checks, and any counts of repeated searches, are from calculations in our DFT code, another code. On our DFT code's structures for 81 cases, VASP's barriers and energies differed from that code's by a mean 0.016 eV in r²SCAN+rVV10 (1.4% of their mean size), by 0.009 eV or less in HSE06-D3(BJ) and RPBE (under 1%), and by 0.031 eV in rev-vdW-DF2 (3%). In the 38 quickest of 64 cases that were repeated whole, r²SCAN+rVV10's values differed by a median 0.013 eV (1%). But three of those searches ended with another path or site, and had values up to fourfold, or 1.5 eV, apart.", "In 97 random steps of this kind, searched with one potential, a second search with twice the tries found a path more than 0.1 eV lower, or one with no barrier, in 16, where barriers averaged 0.9 eV. Three slower ones hadn't ended, and neither search can find a mechanism that wasn't among its routes.", "In our DFT code, a finer k-mesh moved barriers and reaction energies by under 0.01 eV on average (under 1%), and by 0.17 eV at most.", "Energies are electronic ones, extrapolated to no smearing, with no zero-point, thermal or entropy terms and no spin–orbit coupling. They hold for this slab and coverage, and the slab's size wasn't varied for this case."], "doubts": ["Some of these results are doubtful; see the notes after them."], "reacting_bonds": {"site_and_mechanism": "at an OH bonded to one Si, with that group's own hydrogen", "bonds_to_form": ["H74–N86", "Ta84–O73"], "bonds_to_break": ["O73–H74"], "bonds_free_to_break_or_stay": ["Ta84–N86"]}, "outcome": "Two saddles were found on the path. The path's largest rise is from the path's end to the products apart.", "values": [{"quantity": "barrier", "definition": "The energy of saddle 2 less that of the surface before the step. It's the path's largest rise from a minimum to a later saddle. The path itself starts 0.12 eV above the latter, and no barrier between those two was calculated.", "eV": {"r²SCAN+rVV10": 0.4, "HSE06-D3(BJ)": 0.43, "rev-vdW-DF2": 0.35, "RPBE": 0.33, "ωB97M-V on a cluster": 0.37}, "agreement": "The slab's 3 methods with dispersion span 0.08 eV, or 20% of r²SCAN+rVV10's value.", "zero_point_term_to_add_eV": {"r²SCAN+rVV10": 0.04}}, {"quantity": "reverse barrier", "definition": "The energy of saddle 2 less that of the path's end. It's the largest such rise on the way back from the path's end.", "eV": {"r²SCAN+rVV10": 0.92, "HSE06-D3(BJ)": 0.85, "rev-vdW-DF2": 0.82, "RPBE": 0.57, "ωB97M-V on a cluster": 0.96}, "agreement": "The slab's 3 methods with dispersion span 0.10 eV, or 11% of r²SCAN+rVV10's value.", "zero_point_term_to_add_eV": {"r²SCAN+rVV10": -0.04}}, {"quantity": "largest rise", "definition": "Each method's own largest rise from one state to a later one, between the reactants and the products, among the states that it calculated. In r²SCAN+rVV10 it's from the path's end to the products apart.", "eV": {"r²SCAN+rVV10": 0.56, "HSE06-D3(BJ)": 0.43, "rev-vdW-DF2": 0.47, "RPBE": 0.33, "ωB97M-V on a cluster": 0.47}, "agreement": "The slab's 3 methods with dispersion span 0.13 eV, or 23% of r²SCAN+rVV10's value.", "zero_point_term_to_add_eV": {"r²SCAN+rVV10": -0.1}}, {"quantity": "reaction energy", "definition": "The energy of the products apart less that of the surface before the step. It's negative where the step releases energy. The surface after was relaxed from this path's end, and may not be in its lowest form.", "eV": {"r²SCAN+rVV10": 0.04, "HSE06-D3(BJ)": -0.04, "rev-vdW-DF2": 0.0, "RPBE": -1.0, "ωB97M-V on a cluster": -0.12}, "agreement": "The slab's 3 methods with dispersion disagree on the sign, and span 0.08 eV. RPBE, without dispersion, has the opposite sign to r²SCAN+rVV10. ωB97M-V on a cluster has the opposite sign to r²SCAN+rVV10.", "zero_point_term_to_add_eV": {"r²SCAN+rVV10": -0.02}}, {"quantity": "reaction energy before anything leaves", "definition": "The energy of the path's end less that of the surface before the step.", "eV": {"r²SCAN+rVV10": -0.52, "HSE06-D3(BJ)": -0.42, "rev-vdW-DF2": -0.47, "RPBE": -0.24, "ωB97M-V on a cluster": -0.59}, "agreement": "The slab's 3 methods with dispersion agree on the sign, and span 0.10 eV, or 19% of r²SCAN+rVV10's value. RPBE, without dispersion, has the same sign as r²SCAN+rVV10.", "zero_point_term_to_add_eV": {"r²SCAN+rVV10": 0.08}}, {"quantity": "desorption energy of what leaves", "definition": "The energy of the products apart less that of the path's end. It includes the surface's relaxation afterwards, and no barrier to it was searched for.", "eV": {"r²SCAN+rVV10": 0.56, "HSE06-D3(BJ)": 0.38, "rev-vdW-DF2": 0.47, "RPBE": -0.76, "ωB97M-V on a cluster": 0.47}, "agreement": "The slab's 3 methods with dispersion agree on the sign, and span 0.18 eV, or 32% of r²SCAN+rVV10's value. RPBE, without dispersion, has the opposite sign to r²SCAN+rVV10.", "zero_point_term_to_add_eV": {"r²SCAN+rVV10": -0.1}}], "notes": ["Where two minima follow each other on the path, the saddle between them wasn't located. They can differ in conformation or in bonding.", "A separate search over sites and conformers found no product of this equation alone that lies more than 0.05 eV below this path's.", "No rate is given, since the barrier or the vibrations that were calculated don't support one.", "HSE06-D3(BJ)'s exact exchange is on VASP's coarser grid (PRECFOCK = Fast). "], "states": {"about": "All of these are r²SCAN+rVV10's, unless a key names another method. An atom's number is its place in the cell, and a bonded neighbour is any atom within about 1.3 times the sum of the covalent radii, which at a saddle can be a mere contact. Energies count from the surface before the step, with any arriving gas far away. An imaginary wavenumber is from DFT's curvature along a direction that the optimiser's model gave, so its size is roughly a lower limit. A slab's gap and edges are those of the whole thin slab at its k-points, surface states and underside included, so they aren't the material's own. Those points omit Γ, so they can overstate even the slab's gap, and serve only to compare states. Where a molecule has no bound empty level, its LUMO is a state of its box. The dipole is the whole cell's, and is positive where its positive end is on top. Bader's charges are left out where their basins were doubtful, and on a slab with covalent bonds between like atoms, where their signs can mislead. Hirshfeld's are on another scale, and are usually several times smaller. ", "in_order": [{"state": "the surface before the step", "is": "a minimum", "energy_eV": 0.0, "lengths_Å": {"H74–N86": 5.04, "Ta84–O73": 4.35, "O73–H74": 0.98, "Ta84–N86": 2.03}, "bonded_neighbours_Å": {"O73": "H74 0.98, Si49 1.66", "H74": "O73 0.98", "Ta84": "N104 1.96, N113 2.02, N86 2.03, N95 2.03, O83 1.98", "N86": "C87 1.46, C85 1.46, Ta84 2.03"}, "hirshfeld_charges_e": {"O73": -0.29, "H74": 0.12, "N86": -0.22}, "gap_eV": {"r²SCAN+rVV10": 1.54, "HSE06-D3(BJ)": 1.99}, "band_edges_from_the_vacuum_eV": {"r²SCAN+rVV10": {"highest_filled": -4.17, "lowest_empty": -2.62}, "HSE06-D3(BJ)": {"highest_filled": -4.45, "lowest_empty": -2.47}}, "dipole_e_Å": 0.71}, {"state": "the path's start", "is": "a minimum", "energy_eV": 0.12, "lengths_Å": {"H74–N86": 1.78, "Ta84–O73": 4.03, "O73–H74": 1.0, "Ta84–N86": 2.12}}, {"state": "saddle 1", "is": "a saddle", "energy_eV": 0.22, "lengths_Å": {"H74–N86": 1.29, "Ta84–O73": 3.88, "O73–H74": 1.2, "Ta84–N86": 2.22}, "angles_deg": {"O73–H74–N86": 170, "Ta84–N86–H74": 106, "H74–O73–Ta84": 27, "N86–Ta84–O73": 37}, "imaginary_wavenumber_per_cm": 704, "bonded_neighbours_Å": {"O73": "H74 1.20, Si49 1.61", "H74": "O73 1.20, N86 1.29", "Ta84": "O83 1.92, N95 1.96, N113 1.96, N104 2.01, N86 2.22", "N86": "H74 1.29, C87 1.47, C85 1.47, Ta84 2.22"}, "hirshfeld_charges_e": {"O73": -0.35, "H74": 0.06, "N86": -0.19}, "gap_eV": {"r²SCAN+rVV10": 1.5, "HSE06-D3(BJ)": 1.95}, "dipole_e_Å": 0.91}, {"state": "intermediate 1", "is": "a minimum", "energy_eV": 0.15, "lengths_Å": {"H74–N86": 1.08, "Ta84–O73": 4.15, "O73–H74": 1.56, "Ta84–N86": 2.31}}, {"state": "intermediate 2", "is": "a minimum", "energy_eV": 0.09, "lengths_Å": {"H74–N86": 1.07, "Ta84–O73": 4.29, "O73–H74": 1.58, "Ta84–N86": 2.31}}, {"state": "saddle 2", "is": "a saddle", "energy_eV": 0.4, "lengths_Å": {"H74–N86": 1.05, "Ta84–O73": 3.1, "O73–H74": 1.64, "Ta84–N86": 2.32}, "angles_deg": {"O73–H74–N86": 149, "Ta84–N86–H74": 97, "H74–O73–Ta84": 59, "N86–Ta84–O73": 55}, "bonded_neighbours_Å": {"O73": "Si49 1.60", "H74": "N86 1.05", "Ta84": "O83 1.91, N95 1.96, N113 2.00, N104 2.01, N86 2.32", "N86": "H74 1.05, C85 1.46, C87 1.46, Ta84 2.32"}, "hirshfeld_charges_e": {"O73": -0.4, "H74": 0.07, "N86": -0.14}, "gap_eV": {"r²SCAN+rVV10": 1.47, "HSE06-D3(BJ)": 1.91}, "dipole_e_Å": 1.06}, {"state": "the path's end", "is": "a minimum", "energy_eV": -0.52, "lengths_Å": {"H74–N86": 1.02, "Ta84–O73": 2.03, "O73–H74": 2.41, "Ta84–N86": 2.39}, "bonded_neighbours_Å": {"O73": "Si49 1.63, Ta84 2.03", "H74": "N86 1.02", "Ta84": "N104 2.00, N95 2.03, N113 2.05, N86 2.39, O83 2.01, O73 2.03", "N86": "H74 1.02, C87 1.47, C85 1.47, Ta84 2.39"}, "hirshfeld_charges_e": {"O73": -0.38, "H74": 0.11, "N86": -0.12}, "gap_eV": {"r²SCAN+rVV10": 1.51, "HSE06-D3(BJ)": 1.95}, "dipole_e_Å": 0.68}, {"state": "the surface after the step", "is": "a minimum", "lengths_Å": {"Ta84–O73": 1.94}, "bonded_neighbours_Å": {"O73": "Si49 1.65, Ta84 1.94", "Ta84": "O73 1.94, O83 1.99, N104 1.98, N95 1.99, N113 2.03"}, "hirshfeld_charges_e": {"O73": -0.36}, "gap_eV": {"r²SCAN+rVV10": 1.53, "HSE06-D3(BJ)": 1.97}, "band_edges_from_the_vacuum_eV": {"r²SCAN+rVV10": {"highest_filled": -4.41, "lowest_empty": -2.88}, "HSE06-D3(BJ)": {"highest_filled": -4.69, "lowest_empty": -2.72}}, "dipole_e_Å": 0.54}, {"state": "the leaving gas", "is": "a molecule of C₂H₇N", "lengths_Å": {"H74–N86": 1.01}, "bonded_neighbours_Å": {"H74": "N86 1.01", "N86": "H74 1.01, C87 1.45, C85 1.45"}, "hirshfeld_charges_e": {"H74": 0.1, "N86": -0.17}, "homo_lumo_gap_eV": {"r²SCAN+rVV10": 5.13, "HSE06-D3(BJ)": 5.6}}]}, "structures": {"about": "Positions in Å of the reacting groups and the atoms that hold them, with the vacuum along +z. The slab is periodic in its plane, so two bonded atoms may be printed a cell apart. The minima and saddles are r²SCAN+rVV10's.", "the path's start": "Si49 3.27 4.94 14.96; O73 3.02 5.47 16.51; H74 2.26 5.09 17.03; O83 0.27 2.55 16.59; Ta84 0.71 2.81 18.46; C85 1.13 5.91 18.91; N86 0.76 4.87 17.96; C87 -0.05 5.47 16.91; H88 0.24 6.30 19.44; H89 1.82 5.52 19.66; H90 1.60 6.77 18.40; H91 -0.50 4.71 16.27; H92 0.55 6.15 16.28; H93 -0.86 6.09 17.33; N95 -0.91 2.86 19.57; N104 1.02 0.81 18.67; N113 2.31 3.12 19.58", "saddle 1": "Si49 3.27 4.95 15.04; O73 2.98 5.39 16.57; H74 1.99 5.07 17.16; O83 0.29 2.55 16.57; Ta84 0.75 2.81 18.42; C85 1.10 5.94 18.87; N86 0.88 4.95 17.81; C87 -0.04 5.52 16.82; H88 0.20 6.08 19.48; H89 1.91 5.62 19.51; H90 1.37 6.91 18.43; H91 -0.46 4.74 16.17; H92 0.49 6.24 16.19; H93 -0.87 6.05 17.29; N95 -0.84 3.04 19.54; N104 0.95 0.84 18.76; N113 2.42 3.13 19.40", "saddle 2": "Si49 3.18 4.85 15.08; O73 2.69 4.99 16.60; H74 1.37 5.49 17.42; O83 0.43 2.75 16.54; Ta84 1.05 3.02 18.32; C85 0.61 6.11 19.26; N86 0.57 5.27 18.06; C87 -0.70 5.48 17.35; H88 -0.16 5.79 19.97; H89 1.58 6.03 19.74; H90 0.43 7.16 19.00; H91 -0.67 4.95 16.39; H92 -0.88 6.54 17.17; H93 -1.52 5.07 17.94; N95 -0.65 2.82 19.29; N104 1.72 1.13 18.53; N113 2.52 3.64 19.53", "the path's end": "Si49 3.19 4.77 14.99; O73 2.65 4.74 16.53; H74 1.19 6.44 17.42; O83 0.57 2.91 16.55; Ta84 1.69 3.72 18.00; C85 0.32 6.49 19.26; N86 0.58 5.84 17.97; C87 -0.68 5.69 17.23; H88 -0.38 5.86 19.82; H89 1.24 6.56 19.83; H90 -0.12 7.48 19.13; H91 -0.48 5.34 16.22; H92 -1.23 6.64 17.18; H93 -1.30 4.95 17.73; N95 0.18 3.25 19.26; N104 2.69 2.02 18.35; N113 2.99 4.69 19.26"}, "notes_on_the_results": {"doubts": ["The step draws O83 and O73, which are to hold Ta84, from 3.8 to 2.8 Å apart. Its energies include any strain of that, and may be far lower at a closer pair."]}, "run_times": ["search for the lowest product with the learned potential PET-MAD and D3(BJ), 2 runs (120 to 130 atoms): 576 to 641 s each on 16 vCPUs (AMD EPYC, Intel Xeon).", "first guesses at the step's saddles with the learned potential PET-MAD and D3(BJ), 2 runs (120 to 130 atoms): 573 to 827 s each on 16 vCPUs (AMD EPYC, Intel Xeon).", "relaxations with a learned potential, and not DFT, 2 runs (110 to 120 atoms): 15 to 64 s each on one shared H100.", "checks of the proposed structures with the learned potential PET-MAD and D3(BJ), 3 runs (120 to 130 atoms): 71 to 379 s each on 8 vCPUs (AMD EPYC).", "search for the step's paths with the learned potential PET-MAD and D3(BJ) (120 atoms): 5,978 s on 16 vCPUs (AMD EPYC).", "searches for saddles and their ends with a learned potential, and not DFT, 3 runs (120 atoms): 13 to 333 s each on one shared H100.", "single points of a molecule or a capped cluster in HSE06-D3(BJ), ωB97M-V, r²SCAN+rVV10, in a triple-zeta basis, in PySCF, 4 runs (27 atoms): 252 to 519 s each on 16 vCPUs (AMD EPYC, Intel Xeon).", "single points of a molecule or a capped cluster in HSE06-D3(BJ), ωB97M-V, r²SCAN+rVV10, in a triple-zeta basis, in PySCF, 2 runs (10 to 17 atoms): 30 to 132 s each on 8 vCPUs (AMD EPYC)."]}